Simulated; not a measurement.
{"material": "amorphous Ti₀.₈Zr₀.₂O₂ on GaAs", "family": "amorphous insulators on silicon, germanium and other cubic channels", "design": {"channel": "GaAs", "host": "Ti", "guest": "Zr", "share": 0.2, "nitrogen": 0}, "what": "one cell of amorphous Ti₀.₈Zr₀.₂O₂", "formula": "Ti28Zr7O70", "method": "Quenched from the melt with the learned potential PET-MAD, which also gave the vibrations, and relaxed with its cell in r²SCAN (our DFT code). The gap with vibrations is from one snapshot, so its difference from the gap at rest is noisy. A gap is at Γ. It passes over one filled level for every 20 anions, and up to as many empty ones that are spread over fewer than ten atoms. Our DFT code is version 0.2.0, and VASP is version 6.6.1, in our patched build r10. PET-MAD gives forces in two ways, as the gradient of its energy and by a quicker direct prediction, which needn't agree with it. This cell was quenched with the gradient, and the glasses in the method's own check against measurements with the direct forces. The optical permittivity is from r²SCAN in VASP.", "check_against_measurements": {"summary": "This method failed its check, against internal photoemission from one group on 12 channels and photoemission from seven groups on silicon. Between channels, a change in the insulator's conduction edge over the channel's valence edge was 0.68 eV off (root mean square), where 0.5 was allowed and predicting no change gives 0.70. A change of insulator was 0.69 eV off for electrons, against 0.64, and 0.87 for holes, against 0.92. Without silica, both were about twice as far off as predicting no change. Against internal photoemission, the conduction edges of insulators other than silica lay 0.5 eV too low on silicon, on average, and 0.5 eV too high on germanium. Barriers for holes were 0.7 eV too high on average, and Al₂O₃'s and HfO₂'s on silicon 0.9 to 2.3 eV too high. Nine of the alloy channels weren't compared, SiGe among them. The channel's gap, which the barrier for electrons subtracts, is unchecked, as are the density, the permittivity and the bonds.", "properties": {}}, "caveats": ["By our own rule, a cell is partly crystallised if its cations' strongest Bragg peak is over half a perfect crystal's. Glassy ones have 0.15 to 0.4 of it, and some lie between.", "The hybrid's gaps of these glasses can miss those of real films by about 2 eV either way. Silica's is 9.9 eV against a measured 8.9 (Afanas'ev and Stesmans, 2000)."], "quench_ps": 14.1, "partly_crystallised": false, "density_g_cm3": 3.595, "optical_permittivity_zz": 4.49, "gap_ev": {"r2scan": 3.508, "hse06": 4.703, "dielectric_dependent_pbe0": 5.207, "dielectric_dependent_pbe0_with_vibrations": 5.032}, "cations": {"Ti": {"anions_around": 5.214, "median_bond_angstrom": 1.896}, "Zr": {"anions_around": 6.143, "median_bond_angstrom": 2.129}}, "largest_force_left_ev_angstrom": 0.045, "structure_from_learned_potential": {"lattice_angstrom": [[11.288, 0.0, 0.0], [0.0, 11.288, 0.0], [0.0, 0.0, 11.288]], "sites_fractional": [["O", 0.466, 0.0058, 0.5293], ["O", 0.2966, 0.1408, 0.2373], ["O", 0.2728, 0.9353, 0.8799], ["O", 0.8078, 0.2395, 0.4201], ["O", 0.5053, 0.8156, 0.3926], ["O", 0.7542, 0.809, 0.3624], ["O", 0.4445, 0.3772, 0.1331], ["Zr", 0.1501, 0.2535, 0.6321], ["Ti", 0.2167, 0.1119, 0.3742], ["O", 0.7406, 0.0399, 0.9906], ["Ti", 0.0126, 0.0166, 0.663], ["O", 0.6699, 0.7787, 0.9024], ["O", 0.1567, 0.0847, 0.7244], ["Zr", 0.1608, 0.5021, 0.8119], ["Zr", 0.7425, 0.117, 0.7991], ["O", 0.1913, 0.6698, 0.8907], ["Ti", 0.421, 0.0639, 0.1332], ["O", 0.0273, 0.3983, 0.7238], ["O", 0.067, 0.615, 0.687], ["O", 0.0572, 0.4458, 0.9496], ["Ti", 0.8496, 0.141, 0.0741], ["Ti", 0.0477, 0.4083, 0.1175], ["Ti", 0.1559, 0.1494, 0.0938], ["O", 0.392, 0.9122, 0.2087], ["O", 0.1405, 0.9891, 0.1577], ["O", 0.2506, 0.7833, 0.0695], ["Ti", 0.5141, 0.4926, 0.2273], ["O", 0.5183, 0.2407, 0.4471], ["O", 0.4318, 0.3281, 0.6299], ["O", 0.8883, 0.4496, 0.5326], ["Ti", 0.7369, 0.7236, 0.231], ["O", 0.6894, 0.8821, 0.5967], ["O", 0.2645, 0.1791, 0.5115], ["O", 0.7826, 0.2246, 0.1917], ["Zr", 0.6387, 0.205, 0.3234], ["O", 0.277, 0.7263, 0.3142], ["Ti", 0.4594, 0.6293, 0.6948], ["O", 0.0018, 0.1629, 0.5922], ["O", 0.0812, 0.8521, 0.753], ["Ti", 0.9305, 0.2369, 0.299], ["O", 0.1907, 0.322, 0.1036], ["O", 0.0665, 0.7878, 0.2443], ["O", 0.6038, 0.8151, 0.141], ["Zr", 0.6437, 0.5977, 0.894], ["Ti", 0.7896, 0.3302, 0.5618], ["Ti", 0.4812, 0.7561, 0.228], ["Ti", 0.2314, 0.8638, 0.2096], ["O", 0.2428, 0.7726, 0.581], ["O", 0.4498, 0.6806, 0.9033], ["O", 0.9991, 0.2196, 0.1262], ["Zr", 0.3672, 0.8661, 0.4947], ["O", 0.529, 0.4953, 0.7942], ["Ti", 0.4778, 0.1525, 0.6058], ["Ti", 0.3325, 0.6455, 0.9953], ["O", 0.6561, 0.4106, 0.5353], ["O", 0.872, 0.0221, 0.7439], ["O", 0.4172, 0.625, 0.143], ["O", 0.9556, 0.3864, 0.2717], ["O", 0.0223, 0.8654, 0.9852], ["O", 0.6246, 0.1559, 0.6613], ["O", 0.1124, 0.5394, 0.1953], ["O", 0.4579, 0.8008, 0.6657], ["Ti", 0.6317, 0.9182, 0.9829], ["Ti", 0.0912, 0.7669, 0.6076], ["O", 0.1443, 0.4015, 0.5237], ["O", 0.1222, 0.1243, 0.9468], ["O", 0.8386, 0.7899, 0.1223], ["O", 0.2427, 0.9516, 0.3923], ["O", 0.6592, 0.5307, 0.0702], ["O", 0.6197, 0.9744, 0.8168], ["Ti", 0.4028, 0.389, 0.7793], ["Zr", 0.8975, 0.3834, 0.8614], ["O", 0.2375, 0.3261, 0.7825], ["O", 0.0646, 0.6398, 0.4603], ["O", 0.8804, 0.4151, 0.0563], ["O", 0.325, 0.1524, 0.0168], ["O", 0.389, 0.119, 0.7413], ["O", 0.5438, 0.1388, 0.1881], ["Ti", 0.1511, 0.8288, 0.8988], ["O", 0.0657, 0.1639, 0.3492], ["O", 0.3199, 0.5373, 0.728], ["Ti", 0.97, 0.8777, 0.134], ["O", 0.5891, 0.6406, 0.2805], ["Ti", 0.3472, 0.333, 0.0249], ["O", 0.4518, 0.3017, 0.9022], ["O", 0.6276, 0.6698, 0.7189], ["O", 0.9006, 0.0185, 0.1666], ["O", 0.4348, 0.4566, 0.3564], ["O", 0.6472, 0.3936, 0.2657], ["Ti", 0.6471, 0.9005, 0.4425], ["Ti", 0.0342, 0.5038, 0.5638], ["Ti", 0.5006, 0.411, 0.5006], ["Ti", 0.2699, 0.0885, 0.8478], ["O", 0.3053, 0.4813, 0.9548], ["Ti", 0.1298, 0.6534, 0.3086], ["O", 0.6724, 0.0399, 0.3792], ["O", 0.017, 0.9009, 0.5481], ["O", 0.472, 0.567, 0.5538], ["O", 0.8061, 0.2871, 0.719], ["O", 0.4898, 0.9793, 0.0109], ["Ti", 0.6105, 0.8328, 0.7254], ["O", 0.8439, 0.2201, 0.9242], ["Ti", 0.7701, 0.4584, 0.1672], ["O", 0.7912, 0.5164, 0.8481], ["O", 0.8218, 0.5855, 0.2453]]}, "structure_after_r2scan": {"lattice_angstrom": [[11.415, 0.105, -0.113], [0.105, 11.171, 0.086], [-0.113, 0.086, 11.228]], "sites_fractional": [["O", 0.4524, 0.0086, 0.5326], ["O", 0.2993, 0.1375, 0.2378], ["O", 0.2701, 0.9378, 0.8807], ["O", 0.8089, 0.2368, 0.4189], ["O", 0.5158, 0.817, 0.3933], ["O", 0.7699, 0.7975, 0.3639], ["O", 0.4417, 0.378, 0.1377], ["Zr", 0.1494, 0.2578, 0.6294], ["Ti", 0.2221, 0.1099, 0.375], ["O", 0.7387, 0.0435, 0.9893], ["Ti", 0.0127, 0.0222, 0.6598], ["O", 0.6639, 0.773, 0.9053], ["O", 0.1562, 0.0881, 0.7223], ["Zr", 0.1592, 0.506, 0.8148], ["Zr", 0.7441, 0.1183, 0.7953], ["O", 0.1911, 0.6758, 0.8879], ["Ti", 0.4216, 0.062, 0.1345], ["O", 0.0275, 0.4028, 0.7215], ["O", 0.0675, 0.6213, 0.6878], ["O", 0.0549, 0.4481, 0.9488], ["Ti", 0.8459, 0.1427, 0.0731], ["Ti", 0.045, 0.4079, 0.119], ["Ti", 0.1534, 0.1484, 0.0931], ["O", 0.3927, 0.9066, 0.207], ["O", 0.1393, 0.9884, 0.157], ["O", 0.2459, 0.7845, 0.0693], ["Ti", 0.518, 0.4941, 0.2247], ["O", 0.5178, 0.2412, 0.4458], ["O", 0.4283, 0.3311, 0.6249], ["O", 0.8863, 0.4571, 0.5264], ["Ti", 0.7473, 0.7156, 0.2299], ["O", 0.692, 0.872, 0.5992], ["O", 0.2642, 0.1826, 0.5118], ["O", 0.7805, 0.2321, 0.1887], ["Zr", 0.6391, 0.2015, 0.3275], ["O", 0.2715, 0.7195, 0.3178], ["Ti", 0.4542, 0.6275, 0.699], ["O", 0.0012, 0.173, 0.5893], ["O", 0.0799, 0.859, 0.75], ["Ti", 0.9327, 0.2279, 0.2999], ["O", 0.1872, 0.3204, 0.1076], ["O", 0.0682, 0.7889, 0.244], ["O", 0.6172, 0.8188, 0.1435], ["Zr", 0.6402, 0.5905, 0.8953], ["Ti", 0.7938, 0.3344, 0.5563], ["Ti", 0.4965, 0.7605, 0.2258], ["Ti", 0.2315, 0.8603, 0.2126], ["O", 0.2438, 0.7759, 0.5818], ["O", 0.4451, 0.6781, 0.8984], ["O", 0.9968, 0.2153, 0.1247], ["Zr", 0.3736, 0.861, 0.4957], ["O", 0.5257, 0.4885, 0.796], ["Ti", 0.4722, 0.1547, 0.6058], ["Ti", 0.3314, 0.6494, 0.9951], ["O", 0.6566, 0.4122, 0.5328], ["O", 0.8721, 0.0247, 0.7363], ["O", 0.4256, 0.6347, 0.1412], ["O", 0.9588, 0.3778, 0.2737], ["O", 0.0182, 0.8744, 0.9828], ["O", 0.6177, 0.1568, 0.6646], ["O", 0.1067, 0.5387, 0.197], ["O", 0.4583, 0.8014, 0.6672], ["Ti", 0.6318, 0.9206, 0.9786], ["Ti", 0.0934, 0.7731, 0.604], ["O", 0.1405, 0.4092, 0.5211], ["O", 0.1221, 0.1308, 0.9429], ["O", 0.8467, 0.7832, 0.1217], ["O", 0.2475, 0.9471, 0.3895], ["O", 0.6562, 0.5194, 0.0719], ["O", 0.6235, 0.9725, 0.8144], ["Ti", 0.3998, 0.3831, 0.7773], ["Zr", 0.8996, 0.3835, 0.8593], ["O", 0.2361, 0.3269, 0.7852], ["O", 0.0612, 0.6484, 0.4622], ["O", 0.8808, 0.4133, 0.0546], ["O", 0.3224, 0.1514, 0.0188], ["O", 0.3853, 0.1285, 0.7439], ["O", 0.544, 0.1349, 0.1917], ["Ti", 0.1478, 0.8354, 0.8993], ["O", 0.07, 0.1568, 0.3484], ["O", 0.3176, 0.5349, 0.7313], ["Ti", 0.9702, 0.8791, 0.1332], ["O", 0.5995, 0.6384, 0.2804], ["Ti", 0.3427, 0.3345, 0.0302], ["O", 0.4456, 0.3023, 0.91], ["O", 0.6226, 0.6632, 0.7206], ["O", 0.8969, 0.019, 0.1719], ["O", 0.4374, 0.4654, 0.3543], ["O", 0.6451, 0.3899, 0.2704], ["Ti", 0.6618, 0.8871, 0.4406], ["Ti", 0.0301, 0.5097, 0.5652], ["Ti", 0.5018, 0.4145, 0.4985], ["Ti", 0.2682, 0.0938, 0.8486], ["O", 0.2976, 0.486, 0.9645], ["Ti", 0.1276, 0.6512, 0.3123], ["O", 0.6762, 0.0337, 0.3856], ["O", 0.0203, 0.911, 0.5418], ["O", 0.4656, 0.5693, 0.5556], ["O", 0.807, 0.2879, 0.7139], ["O", 0.4912, 0.9791, 0.0101], ["Ti", 0.6099, 0.828, 0.7269], ["O", 0.8474, 0.2185, 0.9209], ["Ti", 0.7697, 0.443, 0.1679], ["O", 0.7884, 0.5145, 0.848], ["O", 0.8233, 0.5712, 0.2435]]}, "run_times": ["r²SCAN and HSE06 on the channel's crystal in our DFT code (8 atoms): 46 s on 16 vCPUs (Intel Xeon).", "melt and quench of the insulator on the channel with PET-MAD, 10 runs (235 atoms): 598 to 2,184 s each on 16 vCPUs (AMD EPYC, Intel Xeon).", "r²SCAN relaxation of the stack in our DFT code, 10 runs (235 atoms): 234 to 492 s each on 16 vCPUs (AMD EPYC, Intel Xeon).", "melt, quench and vibrations of the glass with PET-MAD, on its energy's gradient, 6 runs (105 atoms): 2,030 to 4,147 s each on 4 vCPUs (AMD EPYC, Intel Xeon).", "r²SCAN relaxation of the glass in our DFT code, 6 runs (105 atoms): 152 to 513 s each on 16 vCPUs (AMD EPYC, Intel Xeon).", "levels of the glass in our DFT code, once with HSE06 and twice with dielectric-dependent PBE0, 6 runs (105 atoms): 256 to 334 s each on 16 vCPUs (AMD EPYC)."]}